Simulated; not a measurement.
{"formula": "BaCuS3", "space_group": "P2_1", "property": "plasma frequency and Fermi velocity", "method": {"name": "r²SCAN+rVV10", "program": "The DFT code and BoltzTraP2 26.3.1", "known_error": "In our tests on 28 metals, its plasma frequencies missed the measured ones by 13% in the median and were mostly too high, most of all in the magnets Fe and FeSn, at 1.7 and 2.6 times the measured."}, "notes": ["BoltzTraP2 interpolated the bands from 654 irreducible k-points. The sums over the Fermi surface are at 300 K, without spin–orbit coupling. The plasma frequency is Drude's, unscreened. All electrons are taken to have one mean free path λ, which isn't calculated. Correlations that make electrons heavier are left out."], "values": {"plasma_frequency_eV": 1.56, "rms_fermi_velocity_1e5_m_per_s": 2.04, "resistivity_times_mean_free_path_1e-16_ohm_m2": 43.6, "lowest_plasma_frequency_eV": 1.07, "highest_plasma_frequency_eV": 1.95, "resistivity_times_mean_free_path_along_best_axis_1e-16_ohm_m2": 30.0, "resistivity_times_mean_free_path_along_worst_axis_1e-16_ohm_m2": 84.9}, "structure": {"cell": {"a": 4.926, "b": 6.29, "c": 7.888, "beta": 100.91}, "sites": [["Ba", "2a", 0.2556, 0, 0.2573], ["Cu", "2a", 0.4536, -0.0016, 0.845], ["S", "2a", 0.0984, 0.8928, 0.6399], ["S", "2a", 0.3008, 0.5041, 0.3764], ["S", "2a", 0.2991, 0.3035, 0.9419]], "relaxed_in": "r²SCAN+rVV10", "starting_structure": "a calculated one from the Alexandria database"}, "ground_state": {"method": "r²SCAN+rVV10", "program": "dft", "energy_above_hull_meV_per_atom": 64, "magnetic_order": "none"}, "notes_on_the_results": {"notes": ["The plasma frequency is 1.95 eV along b, 1.52 at 12° from a and 1.07 at 12° from the normal to the ab plane, with a root mean square of 1.56. On their own k-mesh, these sums have 0.53 states per eV and atom at the Fermi level.", "The resistivity times λ is 30.0 × 10⁻¹⁶ Ω m² along b, 42.4 at 13° from a and 84.9 at 13° from the normal to the ab plane, with a harmonic mean of 43.6."]}, "run_times": {"this_property": ["r²SCAN+rVV10 single point with band energies, 5 runs (10 atoms, 200 k-points): from 18 s (bands at 320 k-points) to 40 s (bands at 654 k-points) on 16 vCPUs (AMD EPYC), summing to 2.2 min.", "BoltzTraP2, band interpolation and Boltzmann transport, 3 runs (10 atoms, 4 bands): from 3 s (103 irreducible k-points) to 4 s (654 irreducible k-points) on 4 vCPUs (AMD EPYC), summing to 10 s.", "Together these used 36 vCPU-minutes."]}}